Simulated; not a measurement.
{"formula": "Sr8NiAu2", "space_group": "C2/m", "property": "magnetic ground state among collinear orders", "method": {"name": "r²SCAN", "program": "dft", "known_error": "On metals of V to Ni other than oxides and halides in our tests, it told rightly whether a magnet has a net moment or is an antiferromagnet in 82 of 96, made strong magnets' net moments 14% too large on average, and gave moments to 13 of 22 that have no magnetic order. Its competing phases and elements may have used any of our builds. Put on one zero, their energies agreed within 0.13 meV per atom in nine of ten, but about one magnetic run in fifty ended in another state."}, "notes": ["The moments are spins alone, and a site's is that within a sphere whose radius is about 0.4 of its atom's shortest bond.", "The values with spin–orbit coupling rest on a further run, with no atom moved and the spins started along c. All the others leave it out.", "The polarisation is averaged over about 0.1 eV.", "This is the lowest state found from two collinear starts."], "caution": "Some of these results are doubtful; see the notes after them.", "structure": {"cell": {"a": 13.382, "b": 9.659, "c": 7.398, "beta": 107.91}, "sites": [["Sr", "4i", 0.1334, 0, 0.7538], ["Sr", "4i", 0.4208, 0, 0.2306], ["Sr", "8j", 0.1432, 0.2033, 0.2509], ["Ni", "2a", 0, 0, 0], ["Au", "4i", 0.3148, 0, 0.5578]], "relaxed_in": "r²SCAN", "starting_structure": "a calculated one from the Alexandria database"}, "values": {"magnetic_order": "ferromagnetic", "kind_of_order_is_decided_in_this_method": false, "net_moment_μB_per_formula_unit": 0.12, "magnetisation_T": 0.003, "site_moments_μB": {"Ni": 0.07}, "spin_polarisation_at_fermi_level_percent": 4, "with_spin_orbit": {"net_spin_moment_μB_per_formula_unit": 0.06}, "without_it_on_the_same_k_points": {"net_spin_moment_μB_per_formula_unit": 0.07}}, "ground_state": {"method": "r²SCAN", "program": "dft", "energy_above_hull_meV_per_atom": 39}, "notes_on_the_results": {"notes": ["The magnetic order is undecided, since no order with opposed spins was tried. The values are for parallel spins. DFT often gives a metal weak moments that the real one lacks, so this one's may not be real."]}}